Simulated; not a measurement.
{"material": "amorphous Si₆₆Y₂₇Mg₇ oxynitride with 30% N", "family": "silicate glasses and oxynitrides", "design": {"base": "Si", "second": "Mg", "second_percent": 7, "third": "Y", "third_percent": 27, "fourth": null, "fourth_percent": 0, "nitrogen": 30}, "nominal_atomic_percent": {"Mg": 2.73, "N": 18.29, "O": 42.67, "Si": 25.77, "Y": 10.54}, "method": "One cell of this glass, which learned potentials quenched from the melt and DFT then relaxed. One cell's values scatter about the glass's. Springs kept the hot anions from pairing. So fast a quench leaves more disorder than a real glass has, and the composition may really crystallise or unmix. VASP then calculated the cells in r²SCAN+rVV10 at one k-point, without spin. A cell counts as relaxed if no force is over 0.15 eV/Å. A learned potential proposes how the ions follow a strain or a field, and directions in which it slides are pinned. That can leave one cell's modulus a fifth too high. The moduli are Voigt's averages, an upper bound. Neighbours are counted within 1.32 times the cation's usual distance to its three nearest anions, and their means are over the cations. The mean bond length averages each kind of bond's median. The formation energy is from the elements' crystals and molecules, whose runs had their own cutoff and k-meshes, with no correction. The electrons' responses are plain r²SCAN's. The spectrum is of independent electrons on a finer mesh, with the empty bands raised by HSE06's shift. Tauc's line is fitted where α is 30,000 to 200,000 per cm, and no gap is given where it ends well below the cells' lowest transitions. The index is at 633 nm, from ε∞ in a finite field, with that spectrum's dispersion.", "check_against_measurements": {"summary": "Against measurements on dense films and bulk glasses of oxides and oxynitrides, this method's mean error, and its root-mean-square error in a change, were: density 1% low and 5% (45 cases); Young's modulus 18% low and 21% (29 cases); index 1% high and 3% (34 cases); dielectric constant κ 3% low and 37% (76 cases); Tauc gap 13% low and 23% (31 cases, and 1 with no value). Over amorphous materials of all sorts, they were 1% high and 2% for 50 bond lengths, and 1% high and 13% for 53 coordination numbers. No formation energy or thermal conductivity was compared.", "properties": {"density": {"bar": "met", "least_change_taken_as_resolved": "12%"}, "Young's modulus": {"bar": "missed, with an error in a change of 21% (23% among films), against a bar of 11% and 64% for predicting no change", "least_change_taken_as_resolved": "26%"}, "refractive index": {"bar": "missed, with an error in a change of 4.1% among films, against a bar of 3.5% and 19% for predicting no change", "least_change_taken_as_resolved": "7%"}, "dielectric constant κ": {"bar": "missed, with an error in a change of 37% (45% among films), against a bar of 15% and 90% for predicting no change", "least_change_taken_as_resolved": "45%"}, "Tauc gap": {"bar": "missed, with an error in a change of 23%, against a bar of 9% and 39% for predicting no change", "least_change_taken_as_resolved": "26%"}, "mean bond length": {"bar": "missed, with an error in a change of 2.7% among films, against a bar of 2% and 22% for predicting no change", "least_change_taken_as_resolved": "4%"}, "mean coordination number": {"bar": "missed, with an error in a change of 13% (15% among films), against a bar of 10% and 69% for predicting no change", "least_change_taken_as_resolved": "17%"}}}, "atoms_in_the_cell": {"Mg": 3, "N": 19, "O": 43, "Si": 26, "Y": 11}, "density_g_per_cm3": 3.61, "youngs_modulus_gpa": 119.793, "mean_coordination": 4.825, "mean_bond_length_angstrom": 1.978, "formation_energy_ev_per_atom": -2.606, "bulk_modulus_gpa": 88.223, "shear_modulus_gpa": 47.026, "failures": [], "structure_from_the_learned_potential": {"cubic_cell_side_angstrom": 10.813, "positions_angstrom": {"Mg": [[10.724, 9.346, 10.365], [5.163, 3.064, 0.293], [9.649, 4.251, 3.098]], "N": [[10.145, 7.51, 0.153], [3.589, 4.847, 4.269], [9.98, 8.512, 2.783], [3.033, 4.034, 8.047], [6.654, 2.083, 4.799], [4.561, 2.309, 6.454], [2.326, 3.801, 1.852], [4.616, 6.069, 6.571], [4.266, 7.612, 4.147], [5.87, 9.145, 10.329], [0.324, 10.675, 3.818], [9.503, 2.352, 10.117], [10.78, 2.601, 3.929], [3.293, 6.697, 9.467], [3.514, 6.306, 1.767], [9.648, 10.745, 9.063], [7.993, 7.474, 9.316], [7.495, 6.459, 6.833], [2.016, 8.645, 2.473]], "O": [[1.263, 1.83, 0.294], [8.357, 0.609, 3.192], [2.301, 1.293, 2.708], [9.231, 0.514, 6.208], [3.914, 4.608, 10.458], [2.731, 1.302, 8.19], [0.034, 8.301, 5.777], [0.22, 2.995, 7.045], [8.847, 6.104, 2.241], [8.088, 3.138, 2.731], [6.136, 6.49, 0.417], [1.41, 5.593, 0.212], [5.65, 5.198, 8.722], [0.56, 5.421, 2.879], [9.47, 5.107, 9.705], [8.928, 4.998, 4.856], [6.252, 8.605, 7.624], [7.777, 8.26, 1.161], [7.15, 2.013, 7.493], [7.507, 3.956, 0.303], [1.931, 8.067, 7.473], [2.223, 1.547, 5.235], [5.495, 0.117, 8.16], [0.602, 10.559, 7.341], [6.68, 4.188, 6.466], [6.57, 9.461, 3.789], [1.92, 9.043, 10.017], [10.284, 3.93, 1.148], [0.545, 10.314, 1.188], [4.205, 10.33, 4.78], [4.974, 3.942, 2.117], [8.405, 7.511, 4.659], [3.845, 9.205, 8.35], [10.465, 7.103, 8.276], [7.065, 1.111, 9.99], [3.817, 1.565, 0.709], [8.775, 9.047, 7.094], [6.314, 5.844, 4.333], [4.498, 9.167, 2.258], [5.031, 2.449, 9.125], [5.994, 1.343, 2.382], [0.877, 5.943, 6.142], [8.706, 0.125, 0.705]], "Si": [[3.608, 4.723, 2.595], [0.572, 7.326, 6.944], [8.707, 0.886, 10.079], [7.278, 1.851, 3.287], [9.265, 7.56, 1.568], [6.227, 1.425, 8.668], [3.788, 2.531, 7.954], [1.098, 1.343, 4.045], [5.43, 9.42, 8.741], [3.018, 5.905, 0.157], [9.047, 3.866, 10.659], [6.861, 7.762, 10.614], [9.772, 10.377, 7.419], [6.073, 5.541, 7.19], [0.909, 4.728, 1.484], [4.002, 5.21, 8.818], [2.705, 8.161, 8.901], [4.638, 6.078, 4.912], [9.549, 6.739, 9.611], [7.751, 6.143, 5.171], [6.2, 2.66, 6.264], [3.411, 7.778, 2.65], [0.554, 9.466, 2.644], [7.712, 7.915, 7.694], [5.005, 9.174, 3.952], [2.461, 2.218, 1.294]], "Y": [[9.384, 2.703, 5.765], [2.632, 10.519, 6.62], [10.474, 6.784, 4.26], [0.575, 1.784, 8.816], [2.002, 4.082, 6.013], [2.791, 10.197, 0.9], [10.106, 1.416, 1.835], [6.811, 5.228, 1.967], [6.759, 10.228, 1.553], [8.884, 9.701, 4.573], [4.395, 1.698, 4.207]]}}, "structure_relaxed_by_dft": {"cubic_cell_side_angstrom": 10.796, "positions_angstrom": {"Mg": [[10.71, 9.333, 10.352], [5.149, 3.103, 0.269], [9.645, 4.249, 3.088]], "N": [[10.123, 7.499, 0.154], [3.575, 4.841, 4.278], [9.952, 8.522, 2.776], [3.016, 4.026, 8.006], [6.702, 2.069, 4.82], [4.582, 2.279, 6.445], [2.319, 3.803, 1.84], [4.625, 6.044, 6.607], [4.262, 7.598, 4.16], [5.829, 9.111, 10.315], [0.324, 10.683, 3.801], [9.478, 2.338, 10.089], [10.777, 2.625, 3.939], [3.302, 6.697, 9.435], [3.505, 6.294, 1.762], [9.628, 10.709, 9.044], [7.963, 7.459, 9.311], [7.498, 6.446, 6.827], [2.014, 8.63, 2.494]], "O": [[1.269, 1.823, 0.281], [8.356, 0.617, 3.17], [2.314, 1.302, 2.704], [9.223, 0.514, 6.192], [3.9, 4.596, 10.41], [2.735, 1.298, 8.168], [0.012, 8.31, 5.76], [0.198, 2.973, 7.035], [8.83, 6.104, 2.242], [8.075, 3.148, 2.729], [6.123, 6.457, 0.449], [1.407, 5.59, 0.188], [5.661, 5.172, 8.729], [0.562, 5.423, 2.864], [9.445, 5.096, 9.676], [8.911, 4.99, 4.837], [6.226, 8.578, 7.605], [7.745, 8.255, 1.159], [7.164, 1.999, 7.514], [7.485, 3.937, 0.304], [1.92, 8.041, 7.444], [2.234, 1.568, 5.227], [5.492, 0.116, 8.162], [0.613, 10.54, 7.327], [6.698, 4.166, 6.472], [6.566, 9.462, 3.785], [1.92, 9.029, 9.994], [10.261, 3.931, 1.132], [0.564, 10.293, 1.182], [4.196, 10.326, 4.773], [4.958, 3.919, 2.129], [8.381, 7.502, 4.639], [3.83, 9.196, 8.303], [10.429, 7.107, 8.257], [7.043, 1.087, 10.012], [3.829, 1.57, 0.701], [8.747, 9.034, 7.087], [6.291, 5.822, 4.352], [4.493, 9.155, 2.264], [5.024, 2.453, 9.11], [5.977, 1.34, 2.415], [0.841, 5.934, 6.119], [8.716, 0.1, 0.704]], "Si": [[3.596, 4.717, 2.6], [0.548, 7.321, 6.923], [8.693, 0.867, 10.064], [7.28, 1.852, 3.291], [9.235, 7.565, 1.565], [6.221, 1.423, 8.681], [3.786, 2.532, 7.929], [1.106, 1.359, 4.039], [5.41, 9.398, 8.723], [3.024, 5.895, 0.141], [9.027, 3.851, 10.632], [6.824, 7.734, 10.605], [9.762, 10.354, 7.402], [6.098, 5.515, 7.203], [0.907, 4.73, 1.465], [3.998, 5.22, 8.741], [2.697, 8.152, 8.87], [4.615, 6.061, 4.938], [9.524, 6.731, 9.597], [7.74, 6.134, 5.163], [6.216, 2.635, 6.274], [3.403, 7.757, 2.662], [0.558, 9.457, 2.645], [7.696, 7.9, 7.687], [5.002, 9.159, 3.956], [2.467, 2.224, 1.283]], "Y": [[9.34, 2.698, 5.744], [2.644, 10.513, 6.596], [10.451, 6.787, 4.233], [0.583, 1.765, 8.796], [1.932, 4.047, 5.985], [2.804, 10.186, 0.903], [10.108, 1.399, 1.826], [6.81, 5.194, 1.998], [6.742, 10.228, 1.537], [8.854, 9.688, 4.564], [4.399, 1.72, 4.19]]}}, "run_times": ["melt and quench on the learned potential PET-MAD-S 1.6 (with VASP's single points, to correct its pressure), 6 runs (100 to 105 atoms): 8,613 to 8,938 s each on 4 vCPUs (AMD EPYC).", "r²SCAN+rVV10 relaxation in VASP, 6 runs (100 to 105 atoms): 215 to 1,103 s each on 16 vCPUs (AMD EPYC, Intel Xeon).", "r²SCAN response to a field in VASP, 4 runs (100 to 103 atoms): 1,308 to 2,263 s each on 16 vCPUs (AMD EPYC).", "r²SCAN+rVV10 force constants in VASP, 4 runs (100 to 103 atoms): 480 to 881 s each on 16 vCPUs (AMD EPYC, Intel Xeon).", "r²SCAN+rVV10 elastic constants in VASP, 6 runs (100 to 105 atoms): 691 to 967 s each on 16 vCPUs (AMD EPYC, Intel Xeon).", "HSE06 levels in VASP, 4 runs (100 to 103 atoms): 180 to 360 s each on 16 vCPUs (AMD EPYC, Intel Xeon).", "r²SCAN optical spectrum in VASP, 4 runs (100 to 103 atoms): 460 to 747 s each on 16 vCPUs (AMD EPYC, Intel Xeon)."]}